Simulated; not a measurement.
{"about": "The threshold displacement energy is the least kinetic energy that one atom of a crystal has to be given for a defect to be left behind. It decides which ions and electrons damage the crystal in plasma etching, ion implantation and electron microscopy, and it depends strongly on the direction of the kick.", "case": "W, bonded to 6 S, in WS2 (2H structure), kicked in one direction (about 3° off the line of one of its bonds, away from that neighbour, 42° from pointing at a bonded neighbour)", "series": ["Displacing W, bonded to 6 S, in WS2 (2H structure), as the kick's direction (indexed in hexagonal axes) changes", "Displacing an atom A, bonded to 6 X, in crystals AX2 of the 2H structure, with the kick's direction fixed (about 3° off the line of one of its bonds, away from that neighbour, 42° from pointing at a bonded neighbour), as the crystal changes"], "method": "Born–Oppenheimer molecular dynamics in r²SCAN, in VASP (plane waves to 300 eV, the PAW files W_sv, S, the Γ point alone, no spin, and Gaussian smearing of 0.1 eV), in a cell of 150 atoms at the lattice constants of r²SCAN+rVV10. One atom of the relaxed crystal is given the kick, and our own velocity Verlet integrator moves the atoms on VASP's forces. Friction on the half of the atoms that lie farthest from the kick stands in for the rest of the crystal. A trajectory ends once every atom is back on a site of its own element, though not necessarily its first one, or once the damage has stopped changing. What is left is then relaxed, and counts as damage if an atom is still out of place and the cell lies over 0.5 eV above the perfect one. The kick is raised in strides of 20%, or more while no atom gets far, and the first stride that leaves damage is halved. Where an atom first went over 1.8 bonds and came back, at under two thirds of the threshold, the kicks 9.5% on either side are tried too. This is the bulk crystal, in which the next layer stops an atom that would leave a monolayer.", "limits": "The nuclei are classical and start at rest, with no thermal or zero-point motion, which would blur the threshold. The electrons stay in their lowest state without spin, so excited states and doping play no part. The cell as a whole is neutral, though a vacancy and an interstitial in it can take opposite charges. Damage counts as lasting if it's still there at the end, however small the barrier to its healing, so much of it may not survive at room temperature. A stronger kick doesn't always leave more damage, and a narrow window of damage can be missed between the kicks that were tried, or below them.", "tests_of_the_method": "The cell's size, the friction and the rules for ending a trajectory were tested without DFT, on 180 thresholds in eight classical models of Si, diamond, SiC, GaN, CdTe, quartz and MgO, against longer runs in cells of about 4,000 atoms with no friction, and with the damage relaxed in both. Of the thresholds for any damage, 60% were the same and 86% within 20%, but 8% differed by over a factor of 1.5, and those for a vacancy and an interstitial did about as well. In the same models a search in steps of 9.5% found a lower window of damage in a tenth of the cases, a median 30% lower. The PAW files' errors at short range are from two free atoms' energy in r²SCAN, in VASP at 400 eV, less that with all electrons, in PySCF. Of 24 relaxed vacancy–interstitial pairs that were drawn at random (in Al2O3, AlN, GaAs, Ge, MgO, Si3N4, SiC, SiGe, SiO2), and run for 0.5 ps at about 250 K, 24 lasted. ", "lab_check": "In crystals of this sort these thresholds haven't been checked against measurements. In oxides, the same method's least thresholds for O came out 60% and 72% under two measured ones.", "crystal_in_r²SCAN": {"name": "WS2 (2H structure)", "axes_in_which_directions_are_indexed_Å": {"a": [3.173, 0.0, 0.0], "b": [-1.587, 2.748, 0.0], "c": [0.0, 0.0, 12.453]}, "volume_per_atom_Å³": 18.1, "masses_Da": {"W": 183.84, "S": 32.06}, "shortest_distance_between_the_supercell's_images_Å": 15.0, "the_struck_atom's_bonds_Å": {"S": [2.41, 2.41, 2.41, 2.41, 2.41, 2.41]}, "note": "The cell, and so its axes and volume, are r²SCAN+rVV10's.", "the_struck_atom's_Bader_charge": 1.36, "mean_Bader_charges": {"W": 1.37, "S": -0.68}}, "direction": {"name": "about 3° off the line of one of its bonds, away from that neighbour, 42° from pointing at a bonded neighbour", "unit_vector": [0.654, 0.338, 0.677], "atoms_near_its_line": [{"element": "S", "ahead_Å": 1.68, "aside_Å": 1.73}, {"element": "S", "ahead_Å": 1.78, "aside_Å": 1.61}, {"element": "W", "ahead_Å": 2.07, "aside_Å": 2.4}, {"element": "S", "ahead_Å": 3.75, "aside_Å": 1.34}]}, "threshold_displacement_energy_in_r²SCAN": {"for_any_lasting_damage": {"eV": 19.7, "between_eV": [18.8, 20.6]}, "for_a_vacancy_and_an_interstitial": {"eV": 19.7, "between_eV": [18.8, 20.6]}, "about": "Each is the middle of the two kicks that it lies between. The second needs an empty site: one that is left over when as many sites as possible are each given an atom of their own, within 0.8 of their shortest bond, or 0.65 for an atom of another element that has a nearer site. The second is usually sought up to three times the first, or 153 eV. The first also counts switched bonds and swapped atoms, if they cost over 0.5 eV. Either counts damage among any of the crystal's elements, and not only the struck one."}, "kicks_tried_in_r²SCAN": [{"kick_eV": 6.91, "outcome": "no damage: the crystal healed", "farthest_move_of_the_struck_atom_Å": 0.92, "most_kinetic_energy_of_another_atom_eV": 0.8, "fs": 59, "steps": 14, "drift_in_energy_as_percent_of_the_kick": 0.6}, {"kick_eV": 11.9, "outcome": "no damage: the crystal healed", "farthest_move_of_the_struck_atom_Å": 1.77, "most_kinetic_energy_of_another_atom_eV": 2.2, "fs": 299, "steps": 64, "drift_in_energy_as_percent_of_the_kick": 0.8}, {"kick_eV": 14.3, "outcome": "no damage: the crystal healed", "farthest_move_of_the_struck_atom_Å": 2.04, "most_kinetic_energy_of_another_atom_eV": 2.0, "fs": 307, "steps": 66, "drift_in_energy_as_percent_of_the_kick": 0.6}, {"kick_eV": 17.2, "outcome": "no damage: the crystal healed", "farthest_move_of_the_struck_atom_Å": 2.45, "most_kinetic_energy_of_another_atom_eV": 2.8, "fs": 406, "steps": 90, "drift_in_energy_as_percent_of_the_kick": 0.5}, {"kick_eV": 18.8, "outcome": "no damage: the crystal healed", "farthest_move_of_the_struck_atom_Å": 2.96, "most_kinetic_energy_of_another_atom_eV": 2.6, "fs": 499, "steps": 107, "drift_in_energy_as_percent_of_the_kick": -1.3}, {"kick_eV": 20.6, "outcome": "damage (empty sites: 1 W; atoms between sites or sharing one: 1 W)", "farthest_move_of_the_struck_atom_Å": 3.67, "most_kinetic_energy_of_another_atom_eV": 2.3, "stored_energy_eV": 9.55, "fs": 921, "steps": 184, "drift_in_energy_as_percent_of_the_kick": -1.7}], "course_of_the_weakest_damaging_kick_in_r²SCAN": {"kick_eV": 20.6, "columns": ["fs", "the struck atom's distance from its site, Å", "its kinetic energy, eV", "the cell's potential energy, eV"], "rows": [[10.18, 0.46, 17.71, 2.72], [12.79, 0.57, 16.26, 3.87], [18.38, 0.79, 13.04, 5.71], [27.92, 1.11, 9.26, 6.94], [44.32, 1.58, 6.92, 10.38], [61.82, 2.02, 5.14, 12.81], [93.05, 2.57, 2.22, 14.45], [142.19, 3.16, 0.97, 14.38], [209.08, 3.65, 0.21, 15.74], [316.09, 3.05, 0.78, 14.9], [470.03, 2.72, 0.01, 14.45], [708.54, 3.12, 0.2, 12.65]], "highest_potential_energy": {"eV": 15.88, "as_percent_of_the_kick": 77, "fs": 193.2, "the_struck_atom's_distance_from_its_site_Å": 3.56}, "most_kinetic_energy_of_another_atom": {"element": "S", "eV": 2.27, "fs": 31.0}, "closest_approaches_Å": {"S–S": 2.47, "S–W": 2.04, "W–W": 2.47}, "error_of_the_PAW_files_for_two_free_atoms_that_close_as_percent_of_the_kick": {"S–W": 0.1}}, "what_it_leaves_in_r²SCAN": {"kick_eV": 20.6, "the_struck_atom_ends": "between sites, 3.0 Å from its start", "empty_sites": [{"element": "W", "from_the_struck_atom's_site_Å": 0.0}], "atoms_out_of_place": 1, "those_atoms": [{"atom": "the struck W (number 0)", "moved_Å": 3.01, "nearest_site": "S", "from_that_site_Å": 1.72, "from_the_nearest_empty_site_or_its_periodic_image_Å": 3.01, "neighbours_Å": [["S", 2.13], ["S", 2.28], ["S", 2.29], ["S", 2.67], ["W", 2.67], ["S", 3.04], ["W", 3.15], ["S", 3.21]]}], "atoms_that_took_a_like_atom's_site": 0, "stored_energy_eV": 9.55, "stored_as_percent_of_the_kick": 46}, "energies_by_method": {"about": "Single points in VASP, without spin, on the r²SCAN structures from the kick of 20.6 eV, each less the perfect cell's energy in the same method. They show how far the methods agree on the energies behind the threshold, and aren't thresholds themselves.", "potential_energy_of_its_highest_frame": {"r²SCAN": {"eV": 15.88}, "PBEsol": {"eV": 14.88, "percent_over_r²SCAN": -6.4}, "RPBE": {"eV": 15.4, "percent_over_r²SCAN": -3.1}, "HSE06": {"eV": 16.48, "percent_over_r²SCAN": 3.8}, "with_other_settings": {"r²SCAN on four k-points": {"eV": 15.84, "percent_over_r²SCAN": -0.3}}, "the_methods_agree_on_its_sign": true}, "energy_stored_in_the_relaxed_damage": {"r²SCAN": {"eV": 9.55}, "PBEsol": {"eV": 9.25, "percent_over_r²SCAN": -3.1}, "RPBE": {"eV": 9.4, "percent_over_r²SCAN": -1.5}, "HSE06": {"eV": 10.26, "percent_over_r²SCAN": 7.5}, "with_other_settings": {"r²SCAN on four k-points": {"eV": 9.58, "percent_over_r²SCAN": 0.3}}, "the_methods_agree_on_its_sign": true}, "spin": "In r²SCAN, a start from parallel moments on the atoms around the damage finds no lower state with spin."}, "projectiles_from_r²SCAN's_threshold_for_any_damage": {"about": "The least energy with which each could hand a free atom of this element 19.7 eV, in one head-on collision. These aren't a real ion's thresholds: it loses energy on its way in and pushes on several atoms at once, but in a compound can hand on more by way of another element's atom.", "ions_eV": {"H": 908.0, "He": 236.0, "B": 93.9, "F": 58.0, "Ar": 33.6, "As": 23.9, "Xe": 20.3}, "electron_keV": 885.0}, "structures": {"about": "Lengths are in Å, positions are Cartesian, and atoms are counted from 0.", "primitive_cell": {"symbols": ["W", "W", "S", "S", "S", "S"], "cell": [[3.1731, 0.0, 0.0], [-1.5865, 2.748, 0.0], [0.0, 0.0, 12.4532]], "positions": [[0.0, 1.832, 3.1133], [1.5865, 0.916, 9.3399], [0.0, 1.832, 7.7764], [1.5865, 0.916, 4.6768], [1.5865, 0.916, 1.5498], [0.0, 1.832, 10.9034]]}, "struck_atom_of_the_primitive_cell": 0, "supercell_in_primitive_vectors": [[3, 2, -1], [2, 3, 1], [5, 0, 0]], "struck_atom_of_the_supercell": {"number": 0, "starts_at": [0.0, 1.832, 3.114]}, "supercell_after_the_kick_of_20.6_eV": {"symbols": ["W", "W", "S", "S", "S", "S", "W", "W", "S", "S", "S", "S", "W", "W", "S", "S", "S", "S", "W", "W", "S", "S", "S", "S", "W", "W", "S", "S", "S", "S", "W", "W", "S", "S", "S", "S", "W", "W", "S", "S", "S", "S", "W", "W", "S", "S", "S", "S", "W", "W", "S", "S", "S", "S", "W", "W", "S", "S", "S", "S", "W", "W", "S", "S", "S", "S", "W", "W", "S", "S", "S", "S", "W", "W", "S", "S", "S", "S", "W", "W", "S", "S", "S", "S", "W", "W", "S", "S", "S", "S", "W", "W", "S", "S", "S", "S", "W", "W", "S", "S", "S", "S", "W", "W", "S", "S", "S", "S", "W", "W", "S", "S", "S", "S", "W", "W", "S", "S", "S", "S", "W", "W", "S", "S", "S", "S", "W", "W", "S", "S", "S", "S", "W", "W", "S", "S", "S", "S", "W", "W", "S", "S", "S", "S", "W", "W", "S", "S", "S", "S"], "cell": [[6.3462, 5.4959, -12.4532], [1.5865, 8.2439, 12.4532], [15.8654, 0.0, 0.0]], "positions": [[1.83, 2.44, 5.43], [1.56, 0.91, 9.32], [-0.02, 1.86, 7.78], [1.12, 0.5, 4.9], [1.57, 0.97, 1.8], [0.0, 1.83, 10.89], [3.15, 1.91, 3.17], [4.76, 0.92, 9.28], [3.1, 1.87, 7.71], [4.76, 0.94, 4.69], [4.76, 0.92, 1.59], [3.17, 1.83, 10.85], [1.67, 4.69, 3.23], [3.17, 3.68, 9.32], [1.58, 4.6, 7.79], [3.38, 4.02, 4.87], [3.18, 3.69, 1.63], [1.59, 4.58, 10.9], [6.37, 1.84, 3.12], [7.93, 0.92, 9.32], [6.36, 1.84, 7.75], [7.94, 0.91, 4.67], [7.92, 0.91, 1.55], [6.33, 1.82, 10.87], [4.85, 4.61, 3.1], [6.35, 3.66, 9.33], [4.77, 4.61, 7.78], [6.43, 3.68, 4.66], [6.39, 3.65, 1.53], [4.76, 4.58, 10.9], [3.2, 7.35, 3.1], [4.76, 6.42, 9.35], [3.18, 7.35, 7.8], [4.84, 6.48, 4.64], [4.79, 6.41, 1.52], [3.17, 7.34, 10.92], [9.52, 1.82, 3.1], [11.1, 0.92, 9.34], [9.52, 1.83, 7.77], [11.07, 0.88, 4.65], [11.08, 0.89, 1.53], [9.51, 1.83, 10.89], [7.99, 4.58, 3.08], [9.52, 3.66, 9.34], [7.94, 4.59, 7.78], [9.57, 3.65, 4.65], [9.58, 3.65, 1.53], [7.93, 4.57, 10.9], [6.39, 7.33, 3.05], [7.93, 6.41, 9.35], [6.34, 7.34, 7.79], [7.98, 6.41, 4.63], [7.99, 6.4, 1.5], [6.35, 7.33, 10.91], [4.77, 10.06, 3.07], [6.34, 9.16, 9.36], [4.76, 10.08, 7.8], [6.37, 9.14, 4.62], [6.36, 9.15, 1.48], [4.76, 10.08, 10.92], [12.7, 1.73, 3.09], [14.27, 0.91, 9.34], [12.68, 1.83, 7.78], [14.18, 0.85, 4.65], [14.25, 0.86, 1.56], [12.69, 1.83, 10.9], [11.17, 4.55, 3.1], [12.69, 3.66, 9.34], [11.11, 4.58, 7.78], [12.75, 3.6, 4.65], [12.81, 3.63, 1.58], [11.1, 4.58, 10.9], [9.57, 7.31, 3.07], [11.11, 6.41, 9.34], [9.52, 7.33, 7.79], [11.13, 6.39, 4.66], [11.17, 6.38, 1.53], [9.52, 7.33, 10.91], [7.95, 10.04, 3.05], [9.52, 9.16, 9.35], [7.92, 10.07, 7.79], [9.54, 9.13, 4.63], [9.57, 9.14, 1.51], [7.93, 10.08, 10.91], [6.32, 12.79, 3.08], [7.92, 11.91, 9.35], [6.33, 12.82, 7.78], [7.87, 11.79, 4.64], [7.94, 11.91, 1.54], [6.34, 12.83, 10.91], [14.36, 4.57, 3.15], [15.86, 3.67, 9.35], [14.27, 4.59, 7.79], [15.98, 3.85, 4.94], [15.95, 3.6, 1.81], [14.27, 4.58, 10.91], [12.72, 7.32, 3.12], [14.28, 6.42, 9.35], [12.69, 7.33, 7.79], [14.31, 6.43, 4.68], [14.32, 6.38, 1.59], [12.69, 7.33, 10.91], [11.14, 10.06, 3.1], [12.69, 9.16, 9.34], [11.1, 10.07, 7.78], [12.71, 9.15, 4.67], [12.73, 9.14, 1.54], [11.11, 10.09, 10.9], [9.52, 12.74, 3.15], [11.11, 11.91, 9.33], [9.5, 12.8, 7.78], [11.13, 11.85, 4.69], [11.13, 11.92, 1.56], [9.52, 12.83, 10.89], [15.9, 7.34, 3.13], [17.45, 6.43, 9.35], [15.86, 7.34, 7.79], [17.51, 6.54, 4.73], [17.48, 6.41, 1.57], [15.86, 7.34, 10.92], [14.29, 10.07, 3.11], [15.86, 9.17, 9.35], [14.28, 10.07, 7.78], [15.88, 9.18, 4.67], [15.87, 9.15, 1.55], [14.27, 10.09, 10.9], [12.68, 12.82, 3.14], [14.28, 11.91, 9.32], [12.69, 12.81, 7.75], [14.29, 11.9, 4.68], [14.26, 11.92, 1.57], [12.69, 12.85, 10.87], [17.46, 10.08, 3.09], [19.04, 9.17, 9.36], [17.45, 10.07, 7.79], [19.06, 9.18, 4.65], [19.04, 9.16, 1.52], [17.45, 10.09, 10.92], [15.87, 12.82, 3.11], [17.45, 11.91, 9.34], [15.87, 12.82, 7.77], [17.45, 11.89, 4.66], [17.43, 11.9, 1.53], [15.86, 12.83, 10.89], [19.02, 12.8, 3.09], [20.62, 11.91, 9.35], [19.04, 12.82, 7.78], [20.6, 11.87, 4.64], [20.6, 11.88, 1.52], [19.03, 12.83, 10.91]]}}, "run_times": ["r²SCAN+rVV10 relaxation of the crystal's own cell in VASP (6 atoms): 355 s on 16 vCPUs (AMD EPYC).", "r²SCAN relaxation in VASP (150 atoms): 372 s on 32 vCPUs (AMD EPYC).", "a leg of a r²SCAN trajectory in VASP, 7 runs (150 atoms): 813 to 7,318 s each on 32 vCPUs (AMD EPYC, Intel Xeon).", "r²SCAN relaxation after a trajectory, in VASP (150 atoms): 1,172 s on 32 vCPUs (AMD EPYC).", "single points in VASP (r²SCAN, PBEsol, RPBE), 3 runs (150 atoms): 220 to 274 s each on 32 vCPUs (AMD EPYC, Intel Xeon).", "single point in VASP (r²SCAN), 4 runs (150 atoms): 299 to 930 s each on 32 vCPUs (AMD EPYC).", "single points in VASP (r²SCAN, HSE06), 3 runs (150 atoms): 2,684 to 3,892 s each on 32 vCPUs (AMD EPYC).", "r²SCAN single point in VASP, with Bader's charges by critic2 (150 atoms): 208 s on 32 vCPUs (Intel Xeon)."]}